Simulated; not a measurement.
{"formula": "Sr2ScGaO5", "space_group": "Ima2", "property": "Seebeck coefficient against doping and temperature", "of": {"carriers": "electrons"}, "method": {"name": "Boltzmann equation at a constant relaxation time, on r²SCAN's bands with spin–orbit coupling", "program": "The DFT code and BoltzTraP2 26.3.1"}, "notes": ["BoltzTraP2 interpolated the bands from 139 k-points that symmetry leaves distinct, and misses further points near the edges by about 1 meV.", "Each mass is that of one parabolic band with as many electrons and the same conductivity or Seebeck coefficient.", "The values without an axis are for grains of all orientations side by side.", "While one sign of carrier conducts, the coefficient depends on how the relaxation time changes with energy, and not on its length. The second set of values has scattering in proportion to the density of states, which in doped crystals missed measurements by more, nearly always falling short, and sometimes had the wrong sign.", "The highest power factor is sought among the dopings of 10¹⁷ to 10²¹ per cm³ that give the coefficient the carriers' own sign, and leave the Fermi level within 0.5 eV of the gap.", "Doping only moves the Fermi level in the static crystal's bands, which is crude at 10²¹ per cm³. Phonon drag and polarons are left out, and whether the crystal can be so doped or so heated isn't calculated.", "The remaining notes are on the crystal's structure and ground state.", "The gap in r²SCAN is typically 20 to 30% too narrow, by our tests."], "caution": "Some of these results are doubtful; see the notes after them.", "values": {"net_doping_per_cm3": [1e+18, 1e+19, 1e+20, 1e+21], "seebeck_coefficient_microvolt_per_K": {"300 K": [-398, -208, -66, null], "600 K": [-489, -294, -122, null], "900 K": [-543, -347, -164, null]}, "seebeck_coefficient_with_scattering_by_density_of_states_microvolt_per_K": {"300 K": [-347, -164, -40, null], "600 K": [-437, -244, -80, null], "900 K": [-489, -293, -114, null]}, "seebeck_coefficient_by_axis_microvolt_per_K": {"a": {"300 K": [-397, -207, -65, null], "600 K": [-487, -292, -119, null], "900 K": [-539, -342, -158, null]}, "b": {"300 K": [-398, -208, -67, null], "600 K": [-490, -295, -123, null], "900 K": [-546, -349, -167, null]}, "c": {"300 K": [-399, -209, -67, null], "600 K": [-491, -295, -124, null], "900 K": [-546, -350, -167, null]}}, "conductivity_over_relaxation_time_1e18_per_ohm_m_s": {"300 K": [0.058, 0.57, 5.3, null], "600 K": [0.055, 0.55, 5.2, null], "900 K": [0.052, 0.52, 4.9, null]}, "conductivity_over_relaxation_time_by_axis_1e18_per_ohm_m_s": {"a": {"300 K": [0.07, 0.69, 6.3, null], "600 K": [0.066, 0.65, 6.1, null], "900 K": [0.061, 0.61, 5.7, null]}, "b": {"300 K": [0.05, 0.49, 4.6, null], "600 K": [0.048, 0.47, 4.5, null], "900 K": [0.045, 0.45, 4.3, null]}, "c": {"300 K": [0.054, 0.54, 5.1, null], "600 K": [0.052, 0.52, 5.0, null], "900 K": [0.05, 0.5, 4.8, null]}}, "fermi_level_above_the_conduction_band_bottom_eV": {"300 K": [-0.05, 0.02, 0.15, null], "600 K": [-0.17, -0.04, 0.14, null], "900 K": [-0.3, -0.11, 0.11, null]}, "conductivity_mass_in_electron_masses": {"300 K": [0.49, 0.49, 0.53, null], "600 K": [0.51, 0.51, 0.55, null], "900 K": [0.54, 0.54, 0.57, null]}, "seebeck_mass_in_electron_masses": {"300 K": [0.48, 0.48, 0.49, null], "600 K": [0.48, 0.48, 0.49, null], "900 K": [0.49, 0.49, 0.5, null]}, "highest_power_factor_over_relaxation_time_1e10_W_per_m_K2_s": {"300 K": 2.8, "600 K": 7.7, "900 K": 13}, "doping_at_that_power_factor_per_cm3": {"300 K": 3e+19, "600 K": 8e+19, "900 K": 1e+20}, "seebeck_coefficient_at_that_power_factor_microvolt_per_K": {"300 K": -131, "600 K": -136, "900 K": -143}, "gap_of_these_bands_eV": 3.44}, "structure": {"cell": {"a": 15.112, "b": 5.925, "c": 5.697}, "sites": [["Sr", "8c", 0.1116, 0.0205, 0], ["Sc", "4a", 0, 0, 0.4937], ["Ga", "4b", 0.25, 0.5722, 0.0238], ["O", "4b", 0.25, 0.6592, 0.3447], ["O", "8c", 0.012, 0.7465, 0.2459], ["O", "8c", 0.1441, 0.0663, 0.4721]], "relaxed_in": "r²SCAN", "starting_structure": "a calculated one from the Materials Project"}, "ground_state": {"method": "r²SCAN", "program": "dft", "energy_above_hull_meV_per_atom": 0, "magnetic_order": "none"}, "notes_on_the_results": {"notes": ["The bands have a gap of 3.44 eV, against a gap of 3.44 eV without spin–orbit coupling.", "Within 0.3 eV of their bottom, the conduction bands have minima at Γ (one valley).", "A null Seebeck coefficient at one doping is where the Fermi level would lie over 0.5 eV beyond the gap, which wasn't calculated."], "on_the_method": {"known_error": "In our only tests with gaps over 1 eV in r²SCAN, on three oxides and TiCoSb, whose gaps reach 2.2 eV, it fell short of all 14 measured coefficients, typically by a third."}}, "run_times": {"this_property": ["r²SCAN+SOC single point with band energies, 3 runs (18 atoms, 32 k-points): from 34 s (bands at 32 k-points) to 72 s (bands at 74 k-points) on 16 vCPUs (AMD EPYC), summing to 2.6 min.", "BoltzTraP2, band interpolation and Boltzmann transport (18 atoms, 22 bands, 139 irreducible k-points): 5 s on 4 vCPUs (AMD EPYC).", "BoltzTraP2, band interpolation and search for valleys (18 atoms, 22 bands, 139 irreducible k-points): 3 s on 4 vCPUs (AMD EPYC).", "Together these used 42 vCPU-minutes."]}}